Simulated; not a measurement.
{"material": "amorphous La₀.₇Ba₀.₃O₁.₁₆N₀.₁₃ on GaN", "family": "amorphous insulators on GaN and silicon carbide", "design": {"channel": "GaN", "host": "La", "guest": "Ba", "share": 0.3, "nitrogen": 0.1}, "what": "one periodic stack of amorphous La₀.₇Ba₀.₃O₁.₁₆N₀.₁₃ and GaN(0001), with two interfaces", "formula": "Ba12Ga120La28H18N126O54", "method": "Quenched from the melt with the learned potential PET-MAD, and partly relaxed in r²SCAN with the channel's inner planes held. The barriers use this stack's line-up, HSE06 edges for the channel, and dielectric-dependent PBE0 edges for the vibrating glass. The channel is two mirrored halves, whose backs are capped with hydrogen and face each other across a gap.", "check_against_measurements": {"summary": "Barriers for holes were compared with 18 photoemission values from three groups, mostly of simple oxides on GaN. A change of insulator within one group's values was 0.63 eV off, against 1.03 eV for predicting no change, but among the metal oxides alone it was hardly better than predicting no change. Barriers for electrons failed the same check (1.6 eV off, no better than no change), and oxynitrides, the interface's own dipole and the other properties are unchecked.", "properties": {"barrier for holes": {"bar": "missed, with an error in a change of 0.63 eV, where 0.5 was allowed and predicting no change gives 1.03", "least_change_taken_as_resolved": "0.65 eV"}}, "failed": {"barrier for electrons": "an error in a change of 1.63 eV, against a bar of 0.50 and 1.60 for predicting no change"}}, "known_limit": "Against 12 measured cases on GaN and SiC, ten of this method's conduction edges were within about 0.8 eV, as often high as low. MgO's was about 3 eV too low, and that of an oxide of Al and Ti 1.5 eV too high. So a change in the barrier for electrons between insulators was no better than predicting none.", "caveats": ["By our own rule, a cell is partly crystallised if its cations' strongest Bragg peak is over half a perfect crystal's. Glassy ones have 0.15 to 0.4 of it, and some lie between.", "The hybrid's gaps of these glasses can miss those of real films by about 2 eV either way. Silica's is 9.9 eV against a measured 8.9 (Afanas'ev and Stesmans, 2000), and MgO's barriers on GaN are 2.3 eV for holes and 0.1 for electrons, against a measured 1.2 and 2.8 (Supardan and colleagues, 2019)."], "against_photoemission": "This very pair wasn't compared. In the check's La₂O₃ on GaN, the barrier for holes is 0.97 eV below one group's measured value. Nitrogen moves the valence edge, and this design may miss by another amount.", "quench_ps": 13.8, "partly_crystallised": false, "strongest_bragg_peak_of_the_cations": 0.3, "barriers_ev": {"electrons": 1.197, "holes": -1.226}, "r2scan_gap_at_one_k_point_ev": 0.77, "largest_force_left_ev_angstrom": 0.105, "structure_from_learned_potential": {"lattice_angstrom": [[9.567, 5.524, 0.0], [-9.567, 5.524, 0.0], [0.0, 0.0, 50.102]], "sites_fractional": [["Ga", 0.9975, 0.4951, 0.5618], ["Ga", 0.1671, 0.8375, 0.5614], ["Ga", 0.9967, 0.9965, 0.5606], ["Ga", 0.1746, 0.3314, 0.5609], ["Ga", 0.3304, 0.6656, 0.564], ["Ga", 0.3387, 0.1708, 0.5505], ["Ga", 0.5074, 0.5033, 0.5627], ["Ga", 0.6652, 0.8345, 0.5628], ["Ga", 0.5018, 0.9964, 0.5526], ["Ga", 0.6697, 0.3315, 0.5632], ["Ga", 0.8351, 0.6634, 0.5624], ["Ga", 0.8354, 0.1638, 0.5501], ["N", 0.1653, 0.667, 0.549], ["N", 0.3368, 0.0009, 0.5463], ["N", 0.1668, 0.1623, 0.5462], ["N", 0.3377, 0.5023, 0.5489], ["N", 0.4965, 0.8278, 0.5474], ["N", 0.5072, 0.3367, 0.5472], ["N", 0.6703, 0.6707, 0.5487], ["N", 0.8317, 0.9953, 0.5462], ["N", 0.6675, 0.1658, 0.5465], ["N", 0.832, 0.4944, 0.5478], ["N", 1.0, 0.8326, 0.5477], ["N", 0.0055, 0.3312, 0.5473], ["Ga", 0.167, 0.6666, 0.5094], ["Ga", 0.3314, 0.9973, 0.5061], ["Ga", 0.1636, 0.1661, 0.507], ["Ga", 0.335, 0.5013, 0.5094], ["Ga", 0.4995, 0.829, 0.5079], ["Ga", 0.5044, 0.3379, 0.5075], ["Ga", 0.6679, 0.6672, 0.5094], ["Ga", 0.8327, 0.9956, 0.5071], ["Ga", 0.6661, 0.1688, 0.5063], ["Ga", 0.8339, 0.5004, 0.5091], ["Ga", 0.9992, 0.8321, 0.5088], ["Ga", 0.004, 0.3371, 0.5074], ["N", 0.0, 0.5, 0.4954], ["N", 0.1667, 0.8333, 0.4954], ["N", 0.0, 0.0, 0.4954], ["N", 0.1667, 0.3333, 0.4954], ["N", 0.3333, 0.6667, 0.4954], ["N", 0.3333, 0.1667, 0.4954], ["N", 0.5, 0.5, 0.4954], ["N", 0.6667, 0.8333, 0.4954], ["N", 0.5, 0.0, 0.4954], ["N", 0.6667, 0.3333, 0.4954], ["N", 0.8333, 0.6667, 0.4954], ["N", 0.8333, 0.1667, 0.4954], ["Ga", 0.0, 0.5, 0.4563], ["Ga", 0.1667, 0.8333, 0.4563], ["Ga", 0.0, 0.0, 0.4563], ["Ga", 0.1667, 0.3333, 0.4563], ["Ga", 0.3333, 0.6667, 0.4563], ["Ga", 0.3333, 0.1667, 0.4563], ["Ga", 0.5, 0.5, 0.4563], ["Ga", 0.6667, 0.8333, 0.4563], ["Ga", 0.5, 0.0, 0.4563], ["Ga", 0.6667, 0.3333, 0.4563], ["Ga", 0.8333, 0.6667, 0.4563], ["Ga", 0.8333, 0.1667, 0.4563], ["N", 0.1667, 0.6667, 0.4436], ["N", 0.3333, 1.0, 0.4436], ["N", 0.1667, 0.1667, 0.4436], ["N", 0.3333, 0.5, 0.4436], ["N", 0.5, 0.8333, 0.4436], ["N", 0.5, 0.3333, 0.4436], ["N", 0.6667, 0.6667, 0.4436], ["N", 0.8333, 1.0, 0.4436], ["N", 0.6667, 0.1667, 0.4436], ["N", 0.8333, 0.5, 0.4436], ["N", 0.0, 0.8333, 0.4436], ["N", 1.0, 0.3333, 0.4436], ["Ga", 0.1667, 0.6667, 0.4045], ["Ga", 0.3333, 1.0, 0.4045], ["Ga", 0.1667, 0.1667, 0.4045], ["Ga", 0.3333, 0.5, 0.4045], ["Ga", 0.5, 0.8333, 0.4045], ["Ga", 0.5, 0.3333, 0.4045], ["Ga", 0.6667, 0.6667, 0.4045], ["Ga", 0.8333, 1.0, 0.4045], ["Ga", 0.6667, 0.1667, 0.4045], ["Ga", 0.8333, 0.5, 0.4045], ["Ga", 0.0, 0.8333, 0.4045], ["Ga", 1.0, 0.3333, 0.4045], ["N", 0.0, 0.5, 0.3917], ["N", 0.1667, 0.8333, 0.3917], ["N", 0.0, 0.0, 0.3917], ["N", 0.1667, 0.3333, 0.3917], ["N", 0.3333, 0.6667, 0.3917], ["N", 0.3333, 0.1667, 0.3917], ["N", 0.5, 0.5, 0.3917], ["N", 0.6667, 0.8333, 0.3917], ["N", 0.5, 0.0, 0.3917], ["N", 0.6667, 0.3333, 0.3917], ["N", 0.8333, 0.6667, 0.3917], ["N", 0.8333, 0.1667, 0.3917], ["Ga", 0.0, 0.5, 0.3527], ["Ga", 0.1667, 0.8333, 0.3527], ["Ga", 0.0, 0.0, 0.3527], ["Ga", 0.1667, 0.3333, 0.3527], ["Ga", 0.3333, 0.6667, 0.3527], ["Ga", 0.3333, 0.1667, 0.3527], ["Ga", 0.5, 0.5, 0.3527], ["Ga", 0.6667, 0.8333, 0.3527], ["Ga", 0.5, 0.0, 0.3527], ["Ga", 0.6667, 0.3333, 0.3527], ["Ga", 0.8333, 0.6667, 0.3527], ["Ga", 0.8333, 0.1667, 0.3527], ["N", 0.1667, 0.6667, 0.3399], ["N", 0.3333, 1.0, 0.3399], ["N", 0.1667, 0.1667, 0.3399], ["N", 0.3333, 0.5, 0.3399], ["N", 0.5, 0.8333, 0.3399], ["N", 0.5, 0.3333, 0.3399], ["N", 0.6667, 0.6667, 0.3399], ["N", 0.8333, 1.0, 0.3399], ["N", 0.6667, 0.1667, 0.3399], ["N", 0.8333, 0.5, 0.3399], ["N", 0.0, 0.8333, 0.3399], ["N", 1.0, 0.3333, 0.3399], ["H", 0.3333, 1.0, 0.3195], ["H", 0.1667, 0.1667, 0.3195], ["H", 0.3333, 0.5, 0.3195], ["H", 0.5, 0.8333, 0.3195], ["H", 0.6667, 0.6667, 0.3195], ["H", 0.6667, 0.1667, 0.3195], ["H", 0.8333, 0.5, 0.3195], ["H", 0.0, 0.8333, 0.3195], ["H", 1.0, 0.3333, 0.3195], ["Ga", 0.0042, 0.5049, 0.9992], ["Ga", 0.1664, 0.8518, 0.9996], ["Ga", 0.0154, 0.9991, 0.0001], ["Ga", 0.1703, 0.3361, 0.0121], ["Ga", 0.3349, 0.6693, 0.9983], ["Ga", 0.3145, 0.1481, 0.9992], ["Ga", 0.4828, 0.4799, 0.9957], ["Ga", 0.6738, 0.8323, 0.0001], ["Ga", 0.5017, 0.9992, 0.9985], ["Ga", 0.6662, 0.3272, 0.0072], ["Ga", 0.8274, 0.6614, 0.9978], ["Ga", 0.8538, 0.1669, 0.9981], ["N", 0.1687, 0.6768, 0.0107], ["N", 0.3414, 0.9998, 0.014], ["N", 0.1676, 0.1691, 0.0158], ["N", 0.3365, 0.5055, 0.014], ["N", 0.504, 0.8337, 0.0115], ["N", 0.4929, 0.3194, 0.0117], ["N", 0.6567, 0.6532, 0.0108], ["N", 0.8441, 0.9988, 0.0126], ["N", 0.6776, 0.1635, 0.011], ["N", 0.8329, 0.4977, 0.012], ["N", 0.9896, 0.8221, 0.0138], ["N", 0.0023, 0.3384, 0.014], ["Ga", 0.1679, 0.6692, 0.0507], ["Ga", 0.3346, 0.9996, 0.0522], ["Ga", 0.1665, 0.1636, 0.0542], ["Ga", 0.3382, 0.5052, 0.053], ["Ga", 0.5006, 0.8335, 0.051], ["Ga", 0.4968, 0.332, 0.0518], ["Ga", 0.6657, 0.6647, 0.0505], ["Ga", 0.835, 0.9995, 0.0515], ["Ga", 0.6675, 0.1634, 0.0519], ["Ga", 0.8353, 0.5027, 0.0522], ["Ga", 0.9984, 0.8313, 0.0521], ["Ga", 0.9965, 0.3336, 0.0532], ["N", 0.0, 0.5, 0.0646], ["N", 0.1667, 0.8333, 0.0646], ["N", 0.0, 0.0, 0.0646], ["N", 0.1667, 0.3333, 0.0646], ["N", 0.3333, 0.6667, 0.0646], ["N", 0.3333, 0.1667, 0.0646], ["N", 0.5, 0.5, 0.0646], ["N", 0.6667, 0.8333, 0.0646], ["N", 0.5, 0.0, 0.0646], ["N", 0.6667, 0.3333, 0.0646], ["N", 0.8333, 0.6667, 0.0646], ["N", 0.8333, 0.1667, 0.0646], ["Ga", 0.0, 0.5, 0.1037], ["Ga", 0.1667, 0.8333, 0.1037], ["Ga", 0.0, 0.0, 0.1037], ["Ga", 0.1667, 0.3333, 0.1037], ["Ga", 0.3333, 0.6667, 0.1037], ["Ga", 0.3333, 0.1667, 0.1037], ["Ga", 0.5, 0.5, 0.1037], ["Ga", 0.6667, 0.8333, 0.1037], ["Ga", 0.5, 0.0, 0.1037], ["Ga", 0.6667, 0.3333, 0.1037], ["Ga", 0.8333, 0.6667, 0.1037], ["Ga", 0.8333, 0.1667, 0.1037], ["N", 0.1667, 0.6667, 0.1165], ["N", 0.3333, 1.0, 0.1165], ["N", 0.1667, 0.1667, 0.1165], ["N", 0.3333, 0.5, 0.1165], ["N", 0.5, 0.8333, 0.1165], ["N", 0.5, 0.3333, 0.1165], ["N", 0.6667, 0.6667, 0.1165], ["N", 0.8333, 1.0, 0.1165], ["N", 0.6667, 0.1667, 0.1165], ["N", 0.8333, 0.5, 0.1165], ["N", 0.0, 0.8333, 0.1165], ["N", 1.0, 0.3333, 0.1165], ["Ga", 0.1667, 0.6667, 0.1555], ["Ga", 0.3333, 1.0, 0.1555], ["Ga", 0.1667, 0.1667, 0.1555], ["Ga", 0.3333, 0.5, 0.1555], ["Ga", 0.5, 0.8333, 0.1555], ["Ga", 0.5, 0.3333, 0.1555], ["Ga", 0.6667, 0.6667, 0.1555], ["Ga", 0.8333, 1.0, 0.1555], ["Ga", 0.6667, 0.1667, 0.1555], ["Ga", 0.8333, 0.5, 0.1555], ["Ga", 0.0, 0.8333, 0.1555], ["Ga", 1.0, 0.3333, 0.1555], ["N", 0.0, 0.5, 0.1683], ["N", 0.1667, 0.8333, 0.1683], ["N", 0.0, 0.0, 0.1683], ["N", 0.1667, 0.3333, 0.1683], ["N", 0.3333, 0.6667, 0.1683], ["N", 0.3333, 0.1667, 0.1683], ["N", 0.5, 0.5, 0.1683], ["N", 0.6667, 0.8333, 0.1683], ["N", 0.5, 0.0, 0.1683], ["N", 0.6667, 0.3333, 0.1683], ["N", 0.8333, 0.6667, 0.1683], ["N", 0.8333, 0.1667, 0.1683], ["Ga", 0.0, 0.5, 0.2074], ["Ga", 0.1667, 0.8333, 0.2074], ["Ga", 0.0, 0.0, 0.2074], ["Ga", 0.1667, 0.3333, 0.2074], ["Ga", 0.3333, 0.6667, 0.2074], ["Ga", 0.3333, 0.1667, 0.2074], ["Ga", 0.5, 0.5, 0.2074], ["Ga", 0.6667, 0.8333, 0.2074], ["Ga", 0.5, 0.0, 0.2074], ["Ga", 0.6667, 0.3333, 0.2074], ["Ga", 0.8333, 0.6667, 0.2074], ["Ga", 0.8333, 0.1667, 0.2074], ["N", 0.1667, 0.6667, 0.2201], ["N", 0.3333, 1.0, 0.2201], ["N", 0.1667, 0.1667, 0.2201], ["N", 0.3333, 0.5, 0.2201], ["N", 0.5, 0.8333, 0.2201], ["N", 0.5, 0.3333, 0.2201], ["N", 0.6667, 0.6667, 0.2201], ["N", 0.8333, 1.0, 0.2201], ["N", 0.6667, 0.1667, 0.2201], ["N", 0.8333, 0.5, 0.2201], ["N", 0.0, 0.8333, 0.2201], ["N", 1.0, 0.3333, 0.2201], ["H", 0.3333, 1.0, 0.2405], ["H", 0.1667, 0.1667, 0.2405], ["H", 0.3333, 0.5, 0.2405], ["H", 0.5, 0.8333, 0.2405], ["H", 0.6667, 0.6667, 0.2405], ["H", 0.6667, 0.1667, 0.2405], ["H", 0.8333, 0.5, 0.2405], ["H", 0.0, 0.8333, 0.2405], ["H", 1.0, 0.3333, 0.2405], ["O", 0.6755, 0.1651, 0.7258], ["O", 0.0374, 0.0359, 0.8309], ["La", 0.867, 0.5079, 0.8241], ["N", 0.8834, 0.254, 0.8518], ["La", 0.6884, 0.0291, 0.9393], ["O", 0.915, 0.6446, 0.6498], ["O", 0.7021, 0.8506, 0.964], ["O", 0.6255, 0.3879, 0.8445], ["O", 0.9944, 0.0198, 0.5963], ["O", 0.1953, 0.8846, 0.5968], ["N", 0.6729, 0.8693, 0.834], ["O", 0.2554, 0.3861, 0.8426], ["O", 0.4921, 0.6793, 0.7208], ["O", 0.9923, 0.5218, 0.7448], ["La", 0.1908, 0.2285, 0.6807], ["N", 0.534, 0.6776, 0.6543], ["O", 0.888, 0.0742, 0.7799], ["O", 0.2666, 0.771, 0.6578], ["Ba", 0.8152, 0.2416, 0.681], ["O", 0.1318, 0.3741, 0.7712], ["Ba", 0.8336, 0.8356, 0.6297], ["O", 0.3332, 0.6768, 0.6004], ["N", 0.513, 0.0626, 0.8065], ["La", 0.2186, 0.1046, 0.6153], ["O", 0.8485, 0.651, 0.5982], ["La", 0.8357, 0.5993, 0.7512], ["Ba", 0.9361, 0.2242, 0.6161], ["La", 0.5065, 0.2419, 0.7102], ["O", 0.2941, 0.8293, 0.7625], ["O", 0.7328, 0.5817, 0.7956], ["La", 0.8787, 0.5084, 0.9301], ["Ba", 0.0957, 0.8337, 0.6841], ["O", 0.8867, 0.7209, 0.8448], ["O", 0.32, 0.6338, 0.9621], ["La", 0.0102, 0.884, 0.9341], ["La", 0.1596, 0.3932, 0.951], ["Ba", 0.8852, 0.9993, 0.8718], ["O", 0.5267, 0.4908, 0.5985], ["O", 0.1693, 0.4822, 0.9123], ["O", 0.5933, 0.3924, 0.7481], ["La", 0.3101, 0.7383, 0.9219], ["La", 0.7498, 0.1053, 0.8133], ["O", 0.4027, 0.3974, 0.7017], ["La", 0.2531, 0.9623, 0.7912], ["La", 0.6028, 0.6465, 0.9391], ["O", 0.8437, 0.7395, 0.7173], ["Ba", 0.3809, 0.4465, 0.7498], ["O", 0.2427, 0.9182, 0.8371], ["O", 0.5023, 0.0177, 0.9617], ["O", 0.2652, 0.7191, 0.8749], ["O", 0.7316, 0.2539, 0.9225], ["La", 0.7074, 0.2689, 0.8762], ["O", 0.6637, 0.8769, 0.5975], ["Ba", 0.9976, 0.9944, 0.7362], ["O", 0.2403, 0.0847, 0.7107], ["La", 0.4433, 0.9012, 0.8477], ["N", 0.1646, 0.0043, 0.9743], ["La", 0.9031, 0.2761, 0.7485], ["La", 0.7064, 0.5922, 0.8751], ["O", 0.6578, 0.2948, 0.5985], ["O", 0.4045, 0.6448, 0.7825], ["O", 0.3174, 0.2117, 0.7931], ["La", 0.3472, 0.4871, 0.6254], ["O", 0.8912, 0.5257, 0.8795], ["La", 0.6091, 0.6104, 0.6921], ["O", 0.7996, 0.3305, 0.7916], ["Ba", 0.4981, 0.5902, 0.8199], ["O", 0.9958, 0.4649, 0.5975], ["O", 0.9112, 0.1708, 0.9631], ["O", 0.8075, 0.7718, 0.9059], ["O", 0.3431, 0.2843, 0.6432], ["O", 0.007, 0.8318, 0.7751], ["La", 0.0882, 0.7856, 0.8713], ["O", 0.5432, 0.811, 0.9168], ["La", 0.6852, 0.4597, 0.6279], ["La", 0.1186, 0.4637, 0.8637], ["O", 0.0091, 0.4812, 0.9633], ["O", 0.9985, 0.2123, 0.7136], ["O", 0.0873, 0.0146, 0.6527], ["O", 0.1002, 0.5841, 0.8244], ["La", 0.0928, 0.6725, 0.6214], ["O", 0.117, 0.993, 0.8935], ["O", 0.6359, 0.461, 0.9125], ["O", 0.4842, 0.0711, 0.878], ["N", 0.4244, 0.4223, 0.9603], ["La", 0.8608, 0.8428, 0.8082], ["O", 0.1387, 0.3905, 0.6566], ["O", 0.7243, 0.0542, 0.6483], ["O", 0.085, 0.7374, 0.9208], ["Ba", 0.4704, 0.2242, 0.9358], ["La", 0.1791, 0.6036, 0.7788], ["La", 0.5687, 0.2938, 0.7923], ["O", 0.1879, 0.3035, 0.5963], ["Ba", 0.5345, 0.8801, 0.7524], ["O", 0.8333, 0.6593, 0.9605], ["La", 0.1237, 0.2372, 0.8065], ["Ba", 0.3111, 0.161, 0.8573], ["O", 0.6467, 0.3705, 0.6771], ["La", 0.5188, 0.8637, 0.6337], ["Ba", 0.2703, 0.6012, 0.6896]]}, "structure_after_r2scan": {"lattice_angstrom": [[9.567, 5.524, 0.0], [-9.567, 5.524, 0.0], [0.0, 0.0, 50.102]], "sites_fractional": [["Ga", 0.9958, 0.496, 0.5621], ["Ga", 0.1655, 0.8377, 0.5619], ["Ga", 0.9944, 0.9955, 0.5606], ["Ga", 0.1714, 0.3306, 0.561], ["Ga", 0.3282, 0.6666, 0.5633], ["Ga", 0.3375, 0.1705, 0.5518], ["Ga", 0.5039, 0.5045, 0.5629], ["Ga", 0.6618, 0.837, 0.5623], ["Ga", 0.5026, 0.9967, 0.5547], ["Ga", 0.6673, 0.3336, 0.5637], ["Ga", 0.8332, 0.6648, 0.5626], ["Ga", 0.8331, 0.1626, 0.5518], ["N", 0.1627, 0.6675, 0.5487], ["N", 0.337, 0.0012, 0.5467], ["N", 0.1658, 0.162, 0.5463], ["N", 0.3344, 0.5017, 0.5485], ["N", 0.4936, 0.8281, 0.5465], ["N", 0.5047, 0.3376, 0.5474], ["N", 0.668, 0.6719, 0.5487], ["N", 0.8307, 0.9958, 0.5457], ["N", 0.6666, 0.1671, 0.547], ["N", 0.8298, 0.4952, 0.5479], ["N", 0.9992, 0.833, 0.5474], ["N", 0.0026, 0.331, 0.5473], ["Ga", 0.1666, 0.6668, 0.5097], ["Ga", 0.3319, 0.9975, 0.507], ["Ga", 0.1639, 0.166, 0.5075], ["Ga", 0.3346, 0.5013, 0.5096], ["Ga", 0.499, 0.8299, 0.508], ["Ga", 0.5039, 0.3378, 0.5081], ["Ga", 0.6677, 0.6676, 0.5098], ["Ga", 0.8327, 0.9965, 0.5073], ["Ga", 0.6659, 0.1686, 0.5072], ["Ga", 0.8335, 0.5004, 0.5094], ["Ga", 0.9992, 0.8322, 0.509], ["Ga", 0.0031, 0.3364, 0.5079], ["N", 0.0, 0.5, 0.4954], ["N", 0.1667, 0.8333, 0.4954], ["N", 0.0, 0.0, 0.4954], ["N", 0.1667, 0.3333, 0.4954], ["N", 0.3333, 0.6667, 0.4954], ["N", 0.3333, 0.1667, 0.4954], ["N", 0.5, 0.5, 0.4954], ["N", 0.6667, 0.8333, 0.4954], ["N", 0.5, 0.0, 0.4954], ["N", 0.6667, 0.3333, 0.4954], ["N", 0.8333, 0.6667, 0.4954], ["N", 0.8333, 0.1667, 0.4954], ["Ga", 0.0, 0.5, 0.4563], ["Ga", 0.1667, 0.8333, 0.4563], ["Ga", 0.0, 0.0, 0.4563], ["Ga", 0.1667, 0.3333, 0.4563], ["Ga", 0.3333, 0.6667, 0.4563], ["Ga", 0.3333, 0.1667, 0.4563], ["Ga", 0.5, 0.5, 0.4563], ["Ga", 0.6667, 0.8333, 0.4563], ["Ga", 0.5, 0.0, 0.4563], ["Ga", 0.6667, 0.3333, 0.4563], ["Ga", 0.8333, 0.6667, 0.4563], ["Ga", 0.8333, 0.1667, 0.4563], ["N", 0.1667, 0.6667, 0.4436], ["N", 0.3333, 1.0, 0.4436], ["N", 0.1667, 0.1667, 0.4436], ["N", 0.3333, 0.5, 0.4436], ["N", 0.5, 0.8333, 0.4436], ["N", 0.5, 0.3333, 0.4436], ["N", 0.6667, 0.6667, 0.4436], ["N", 0.8333, 1.0, 0.4436], ["N", 0.6667, 0.1667, 0.4436], ["N", 0.8333, 0.5, 0.4436], ["N", 0.0, 0.8333, 0.4436], ["N", 1.0, 0.3333, 0.4436], ["Ga", 0.1667, 0.6667, 0.4045], ["Ga", 0.3333, 1.0, 0.4045], ["Ga", 0.1667, 0.1667, 0.4045], ["Ga", 0.3333, 0.5, 0.4045], ["Ga", 0.5, 0.8333, 0.4045], ["Ga", 0.5, 0.3333, 0.4045], ["Ga", 0.6667, 0.6667, 0.4045], ["Ga", 0.8333, 1.0, 0.4045], ["Ga", 0.6667, 0.1667, 0.4045], ["Ga", 0.8333, 0.5, 0.4045], ["Ga", 0.0, 0.8333, 0.4045], ["Ga", 1.0, 0.3333, 0.4045], ["N", 0.0, 0.5, 0.3917], ["N", 0.1667, 0.8333, 0.3917], ["N", 0.0, 0.0, 0.3917], ["N", 0.1667, 0.3333, 0.3917], ["N", 0.3333, 0.6667, 0.3917], ["N", 0.3333, 0.1667, 0.3917], ["N", 0.5, 0.5, 0.3917], ["N", 0.6667, 0.8333, 0.3917], ["N", 0.5, 0.0, 0.3917], ["N", 0.6667, 0.3333, 0.3917], ["N", 0.8333, 0.6667, 0.3917], ["N", 0.8333, 0.1667, 0.3917], ["Ga", 0.0, 0.5, 0.3527], ["Ga", 0.1667, 0.8333, 0.3527], ["Ga", 0.0, 0.0, 0.3527], ["Ga", 0.1667, 0.3333, 0.3527], ["Ga", 0.3333, 0.6667, 0.3527], ["Ga", 0.3333, 0.1667, 0.3527], ["Ga", 0.5, 0.5, 0.3527], ["Ga", 0.6667, 0.8333, 0.3527], ["Ga", 0.5, 0.0, 0.3527], ["Ga", 0.6667, 0.3333, 0.3527], ["Ga", 0.8333, 0.6667, 0.3527], ["Ga", 0.8333, 0.1667, 0.3527], ["N", 0.1667, 0.6667, 0.3399], ["N", 0.3333, 1.0, 0.3399], ["N", 0.1667, 0.1667, 0.3399], ["N", 0.3333, 0.5, 0.3399], ["N", 0.5, 0.8333, 0.3399], ["N", 0.5, 0.3333, 0.3399], ["N", 0.6667, 0.6667, 0.3399], ["N", 0.8333, 1.0, 0.3399], ["N", 0.6667, 0.1667, 0.3399], ["N", 0.8333, 0.5, 0.3399], ["N", 0.0, 0.8333, 0.3399], ["N", 1.0, 0.3333, 0.3399], ["H", 0.3333, 1.0, 0.3195], ["H", 0.1667, 0.1667, 0.3195], ["H", 0.3333, 0.5, 0.3195], ["H", 0.5, 0.8333, 0.3195], ["H", 0.6667, 0.6667, 0.3195], ["H", 0.6667, 0.1667, 0.3195], ["H", 0.8333, 0.5, 0.3195], ["H", 0.0, 0.8333, 0.3195], ["H", 1.0, 0.3333, 0.3195], ["Ga", 0.0019, 0.5085, 0.9988], ["Ga", 0.1647, 0.855, 0.9991], ["Ga", 0.0152, 0.001, 0.0004], ["Ga", 0.1717, 0.3388, 0.0102], ["Ga", 0.333, 0.6717, 0.998], ["Ga", 0.3132, 0.1509, 0.9981], ["Ga", 0.4804, 0.4826, 0.9954], ["Ga", 0.6722, 0.8371, 0.9997], ["Ga", 0.4994, 0.0024, 0.9983], ["Ga", 0.6649, 0.3289, 0.0063], ["Ga", 0.8244, 0.6647, 0.9977], ["Ga", 0.8532, 0.1696, 0.9975], ["N", 0.1673, 0.6792, 0.0108], ["N", 0.3396, 0.0028, 0.0139], ["N", 0.1674, 0.1719, 0.0157], ["N", 0.3351, 0.5089, 0.0141], ["N", 0.5021, 0.8368, 0.0115], ["N", 0.4923, 0.322, 0.0115], ["N", 0.6552, 0.658, 0.0109], ["N", 0.8442, 0.0021, 0.0125], ["N", 0.6774, 0.1657, 0.0111], ["N", 0.8309, 0.5004, 0.0121], ["N", 0.9883, 0.8238, 0.0139], ["N", 0.0034, 0.3416, 0.0133], ["Ga", 0.1678, 0.6698, 0.0504], ["Ga", 0.3343, 1.0, 0.0519], ["Ga", 0.1666, 0.1647, 0.0538], ["Ga", 0.3375, 0.5049, 0.0527], ["Ga", 0.5001, 0.8337, 0.0507], ["Ga", 0.4966, 0.332, 0.0513], ["Ga", 0.6652, 0.6653, 0.0501], ["Ga", 0.8351, 0.9999, 0.0512], ["Ga", 0.6676, 0.1639, 0.0514], ["Ga", 0.8348, 0.5027, 0.0518], ["Ga", 0.9983, 0.8313, 0.052], ["Ga", 0.9973, 0.334, 0.0525], ["N", 0.0, 0.5, 0.0646], ["N", 0.1667, 0.8333, 0.0646], ["N", 0.0, 0.0, 0.0646], ["N", 0.1667, 0.3333, 0.0646], ["N", 0.3333, 0.6667, 0.0646], ["N", 0.3333, 0.1667, 0.0646], ["N", 0.5, 0.5, 0.0646], ["N", 0.6667, 0.8333, 0.0646], ["N", 0.5, 0.0, 0.0646], ["N", 0.6667, 0.3333, 0.0646], ["N", 0.8333, 0.6667, 0.0646], ["N", 0.8333, 0.1667, 0.0646], ["Ga", 0.0, 0.5, 0.1037], ["Ga", 0.1667, 0.8333, 0.1037], ["Ga", 0.0, 0.0, 0.1037], ["Ga", 0.1667, 0.3333, 0.1037], ["Ga", 0.3333, 0.6667, 0.1037], ["Ga", 0.3333, 0.1667, 0.1037], ["Ga", 0.5, 0.5, 0.1037], ["Ga", 0.6667, 0.8333, 0.1037], ["Ga", 0.5, 0.0, 0.1037], ["Ga", 0.6667, 0.3333, 0.1037], ["Ga", 0.8333, 0.6667, 0.1037], ["Ga", 0.8333, 0.1667, 0.1037], ["N", 0.1667, 0.6667, 0.1165], ["N", 0.3333, 1.0, 0.1165], ["N", 0.1667, 0.1667, 0.1165], ["N", 0.3333, 0.5, 0.1165], ["N", 0.5, 0.8333, 0.1165], ["N", 0.5, 0.3333, 0.1165], ["N", 0.6667, 0.6667, 0.1165], ["N", 0.8333, 1.0, 0.1165], ["N", 0.6667, 0.1667, 0.1165], ["N", 0.8333, 0.5, 0.1165], ["N", 0.0, 0.8333, 0.1165], ["N", 1.0, 0.3333, 0.1165], ["Ga", 0.1667, 0.6667, 0.1555], ["Ga", 0.3333, 1.0, 0.1555], ["Ga", 0.1667, 0.1667, 0.1555], ["Ga", 0.3333, 0.5, 0.1555], ["Ga", 0.5, 0.8333, 0.1555], ["Ga", 0.5, 0.3333, 0.1555], ["Ga", 0.6667, 0.6667, 0.1555], ["Ga", 0.8333, 1.0, 0.1555], ["Ga", 0.6667, 0.1667, 0.1555], ["Ga", 0.8333, 0.5, 0.1555], ["Ga", 0.0, 0.8333, 0.1555], ["Ga", 1.0, 0.3333, 0.1555], ["N", 0.0, 0.5, 0.1683], ["N", 0.1667, 0.8333, 0.1683], ["N", 0.0, 0.0, 0.1683], ["N", 0.1667, 0.3333, 0.1683], ["N", 0.3333, 0.6667, 0.1683], ["N", 0.3333, 0.1667, 0.1683], ["N", 0.5, 0.5, 0.1683], ["N", 0.6667, 0.8333, 0.1683], ["N", 0.5, 0.0, 0.1683], ["N", 0.6667, 0.3333, 0.1683], ["N", 0.8333, 0.6667, 0.1683], ["N", 0.8333, 0.1667, 0.1683], ["Ga", 0.0, 0.5, 0.2074], ["Ga", 0.1667, 0.8333, 0.2074], ["Ga", 0.0, 0.0, 0.2074], ["Ga", 0.1667, 0.3333, 0.2074], ["Ga", 0.3333, 0.6667, 0.2074], ["Ga", 0.3333, 0.1667, 0.2074], ["Ga", 0.5, 0.5, 0.2074], ["Ga", 0.6667, 0.8333, 0.2074], ["Ga", 0.5, 0.0, 0.2074], ["Ga", 0.6667, 0.3333, 0.2074], ["Ga", 0.8333, 0.6667, 0.2074], ["Ga", 0.8333, 0.1667, 0.2074], ["N", 0.1667, 0.6667, 0.2201], ["N", 0.3333, 1.0, 0.2201], ["N", 0.1667, 0.1667, 0.2201], ["N", 0.3333, 0.5, 0.2201], ["N", 0.5, 0.8333, 0.2201], ["N", 0.5, 0.3333, 0.2201], ["N", 0.6667, 0.6667, 0.2201], ["N", 0.8333, 1.0, 0.2201], ["N", 0.6667, 0.1667, 0.2201], ["N", 0.8333, 0.5, 0.2201], ["N", 0.0, 0.8333, 0.2201], ["N", 1.0, 0.3333, 0.2201], ["H", 0.3333, 1.0, 0.2405], ["H", 0.1667, 0.1667, 0.2405], ["H", 0.3333, 0.5, 0.2405], ["H", 0.5, 0.8333, 0.2405], ["H", 0.6667, 0.6667, 0.2405], ["H", 0.6667, 0.1667, 0.2405], ["H", 0.8333, 0.5, 0.2405], ["H", 0.0, 0.8333, 0.2405], ["H", 1.0, 0.3333, 0.2405], ["O", 0.6552, 0.1723, 0.7257], ["O", 0.0251, 0.0621, 0.8298], ["La", 0.854, 0.546, 0.8228], ["N", 0.8688, 0.2772, 0.8515], ["La", 0.6804, 0.0419, 0.938], ["O", 0.8779, 0.641, 0.6516], ["O", 0.6955, 0.8624, 0.9638], ["O", 0.6143, 0.421, 0.8445], ["O", 0.9823, 0.0164, 0.5959], ["O", 0.1894, 0.886, 0.597], ["N", 0.653, 0.9054, 0.8336], ["O", 0.2423, 0.4154, 0.8425], ["O", 0.4474, 0.6984, 0.719], ["O", 0.9821, 0.5493, 0.7411], ["La", 0.1818, 0.2391, 0.6807], ["N", 0.5125, 0.6866, 0.6522], ["O", 0.8691, 0.0952, 0.7793], ["O", 0.2179, 0.7612, 0.6585], ["Ba", 0.789, 0.2225, 0.6808], ["O", 0.1108, 0.3981, 0.7703], ["Ba", 0.8072, 0.8351, 0.6293], ["O", 0.3331, 0.6817, 0.5993], ["N", 0.5004, 0.1059, 0.8099], ["La", 0.2031, 0.102, 0.6168], ["O", 0.8466, 0.658, 0.5981], ["La", 0.816, 0.6194, 0.7511], ["Ba", 0.93, 0.2246, 0.6174], ["La", 0.4932, 0.2547, 0.7101], ["O", 0.2835, 0.8636, 0.7649], ["O", 0.7087, 0.6122, 0.7951], ["La", 0.8684, 0.5271, 0.9291], ["Ba", 0.0604, 0.8347, 0.6857], ["O", 0.8679, 0.7549, 0.8454], ["O", 0.3146, 0.6399, 0.9619], ["La", 0.9944, 0.9058, 0.9346], ["La", 0.1465, 0.4024, 0.949], ["Ba", 0.8664, 0.0234, 0.8702], ["O", 0.5162, 0.4966, 0.5986], ["O", 0.1576, 0.5005, 0.9112], ["O", 0.5803, 0.4158, 0.7468], ["La", 0.2937, 0.7518, 0.9217], ["La", 0.7321, 0.1376, 0.8121], ["O", 0.3962, 0.418, 0.6999], ["La", 0.2355, 0.9902, 0.7935], ["La", 0.5889, 0.6572, 0.9391], ["O", 0.8188, 0.7659, 0.7185], ["Ba", 0.3564, 0.4605, 0.7488], ["O", 0.2288, 0.9463, 0.8393], ["O", 0.4988, 0.0292, 0.9619], ["O", 0.2509, 0.7458, 0.8758], ["O", 0.7241, 0.2712, 0.922], ["La", 0.6945, 0.2967, 0.8751], ["O", 0.655, 0.8988, 0.5951], ["Ba", 0.9884, 0.0208, 0.7378], ["O", 0.2299, 0.1029, 0.7108], ["La", 0.432, 0.9362, 0.8498], ["N", 0.1614, 0.0055, 0.9743], ["La", 0.8891, 0.3035, 0.7477], ["La", 0.6899, 0.6176, 0.8747], ["O", 0.6438, 0.2933, 0.5987], ["O", 0.3843, 0.6633, 0.7809], ["O", 0.2961, 0.2378, 0.7916], ["La", 0.3317, 0.4912, 0.6255], ["O", 0.881, 0.5521, 0.8787], ["La", 0.5819, 0.6481, 0.6933], ["O", 0.7869, 0.3704, 0.7897], ["Ba", 0.4816, 0.6256, 0.8197], ["O", 0.9915, 0.4671, 0.5975], ["O", 0.9092, 0.1769, 0.9624], ["O", 0.792, 0.7919, 0.9074], ["O", 0.3405, 0.29, 0.6426], ["O", 0.9881, 0.847, 0.7765], ["La", 0.0725, 0.8133, 0.8721], ["O", 0.5296, 0.8277, 0.9168], ["La", 0.6495, 0.4422, 0.6313], ["La", 0.0996, 0.4881, 0.8627], ["O", 0.9992, 0.4902, 0.9628], ["O", 0.9948, 0.2375, 0.7139], ["O", 0.0677, 0.023, 0.6532], ["O", 0.0849, 0.6103, 0.8234], ["La", 0.0558, 0.6702, 0.6225], ["O", 0.1017, 0.024, 0.8955], ["O", 0.6253, 0.4799, 0.912], ["O", 0.4662, 0.1053, 0.8815], ["N", 0.413, 0.4229, 0.9608], ["La", 0.8419, 0.8727, 0.8069], ["O", 0.1172, 0.3863, 0.6546], ["O", 0.7134, 0.0357, 0.6477], ["O", 0.0729, 0.7606, 0.9209], ["Ba", 0.4605, 0.2296, 0.9324], ["La", 0.162, 0.6315, 0.7776], ["La", 0.5502, 0.3276, 0.7929], ["O", 0.179, 0.3019, 0.5961], ["Ba", 0.5156, 0.9036, 0.7513], ["O", 0.8208, 0.6658, 0.9609], ["La", 0.1078, 0.267, 0.8065], ["Ba", 0.2959, 0.1926, 0.8577], ["O", 0.624, 0.3268, 0.6723], ["La", 0.4988, 0.8671, 0.6327], ["Ba", 0.2157, 0.5906, 0.6904]]}, "definitions": "The barrier for holes is the channel's valence edge less the insulator's, and that for electrons is the insulator's conduction edge less the channel's. By our own rule, the glass's valence edge passes over one filled level for every 20 anions, which in oxides usually puts it 0.2 to 0.7 eV under the highest, and with nitrogen can put it further. Its conduction edge passes over up to as many empty levels that are spread over fewer than ten atoms.", "run_times": ["r²SCAN and HSE06 on the channel's crystal (4 atoms): 11 s on 16 vCPUs (Intel Xeon).", "melt, quench and vibrations of the glass with PET-MAD, 6 runs (91 atoms): 1,677 to 2,306 s each on 4 vCPUs (AMD EPYC).", "r²SCAN relaxation of the glass in the DFT code, 6 runs (91 atoms): 162 to 432 s each on 16 vCPUs (AMD EPYC).", "levels of the glass in the DFT code, once with HSE06 and twice with dielectric-dependent PBE0, 6 runs (91 atoms): 323 to 631 s each on 16 vCPUs (AMD EPYC, Intel Xeon).", "melt and quench of the insulator on the channel with PET-MAD, 10 runs (268 atoms): 1,029 to 1,307 s each on 16 vCPUs (AMD EPYC, Intel Xeon).", "r²SCAN relaxation of the stack in the DFT code, 10 runs (358 atoms): 549 to 4,227 s each on 16 vCPUs (AMD EPYC, Intel Xeon)."]}